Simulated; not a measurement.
{"formula": "Li2Ba2SbAs", "space_group": "P-6m2", "property": "point defect", "of": {"defect": "As on Sb's site"}, "method": {"name": "HSE06 supercell at one k-point, with the atoms held where r²SCAN+rVV10 left them after a search in PBEsol, and corrected for its size", "program": "VASP 6.6.1, with our DFT code for the band gap and the permittivities, and pydefect 0.10.1 for the correction"}, "notes": ["Charges from +2 to −2 were calculated, in a supercell of 48 atoms whose images lie 9.5 Å apart. There, at one mean-value k-point, away from Γ, VASP relaxed 15 defect structures with PBEsol, and then, with r²SCAN+rVV10, the best at each charge that the defect held. A relaxation stops, often at its first step in the second functional, once it is predicted to gain under 4 meV more in the first or 8 meV in the second, and that gain is counted. One that runs out of steps may have up to 50 meV left. The size correction (after Kumagai and Oba) uses a static permittivity of 17 to 29 by axis.", "An electron that might trap itself beside it wasn't sought. Only the nearest neighbours are listed, so longer bonds may be left out.", "The remaining notes are on the crystal's structure and ground state.", "Without spin–orbit coupling, a narrow gap in r²SCAN+rVV10 of a compound of Sb, Te, Hg or Tl can be too wide as well as too narrow.", "With spin–orbit coupling a gap in r²SCAN+rVV10 is usually too narrow, so it needn't be nearer the real one than the gap without."], "values": {"host_band_gap_eV": 1.34, "stable_charges": [0], "transition_levels": []}, "structure": {"cell": {"a": 4.76, "c": 8.955}, "sites": [["Li", "1a", 0, 0, 0], ["Li", "1d", "1/3", "2/3", 0.5], ["Ba", "2i", "2/3", "1/3", 0.2402], ["Sb", "1b", 0, 0, 0.5], ["As", "1c", "1/3", "2/3", 0]], "relaxed_in": "r²SCAN+rVV10", "starting_structure": "a calculated one from the Open Quantum Materials Database"}, "ground_state": {"method": "r²SCAN+rVV10", "program": "our DFT code", "energy_above_hull_meV_per_atom": 14, "magnetic_order": "none"}, "notes_on_the_results": {"notes": ["VASP then ran HSE06 on two of the defect's structures and on the perfect cell, with the atoms held. Those are the states that were stable in r²SCAN or might become so, and the hybrid hasn't tested any other charge. The valence-band top is the perfect cell's highest level, moved by r²SCAN's step from its k-point to the true top, and the gap of 1.3 eV is HSE06's by our DFT code. These values leave out spin–orbit coupling, which narrows the ground state's gap by 0.16 eV.", "The defect is neutral at every Fermi level, with no level found in the gap. No positive state was found to be stable in the gap. No negative state was found to be stable in the gap (though the crossing (0/−1) lies only 0.37 eV inside the conduction band).", "Counting from the valence-band top, the study from r²SCAN+rVV10's energies, in the same gap, has no level in the gap.", "At a charge of 0, it has 3 Li at 2.62 to 2.65 Å and 6 Ba at 3.54 Å, where Sb had 3 Li at 2.75 Å and 6 Ba at 3.60 Å."], "on_the_method": {"known_error": "This sort of defect wasn't checked systematically, but donors' levels deeper than 0.1 eV were 0.3 eV from measured ones on average, and anion vacancies' 0.5 eV."}}, "run_times": {"this_property": ["Our DFT code, r²SCAN single point, 2 runs (6 atoms): 8 s (75 k-points) and 16 s (320 k-points) on 4 vCPUs (Intel Xeon).", "Our DFT code, r²SCAN single point with band energies, 3 runs (6 atoms): from 9 s (75 k-points, bands at 18 k-points) to 17 s (75 k-points, bands at 56 k-points) on 4 vCPUs (Intel Xeon), summing to 39 s.", "Our DFT code, HSE06 single point with band energies (6 atoms, 108 k-points, bands at 1 k-point): 53 s on 16 vCPUs (Intel Xeon).", "Our DFT code, r²SCAN DFPT Γ-point phonons, permittivity and Born charges with their ground state (6 atoms, 196 k-points, further k-points of its own for the field's response): 49 s on 16 vCPUs (Intel Xeon).", "pydefect, finite-size charge corrections, 18 runs: 2 to 3 s each on 4 vCPUs, summing to 49 s.", "Its runs, timed or not, include those on the perfect crystal, and the semilocal search for the defect's structures."]}}